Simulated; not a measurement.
{"formula": "LaPt2In7", "space_group": "I4/mmm", "property": "relaxed structure and formation energy", "method": {"name": "r²SCAN", "program": "dft", "known_error": "On alloys and other crystals with few anions or none in our tests, it missed measured formation enthalpies by 0.05 eV per atom and volumes by 1.5% on average. Its competing phases and elements may have used one too. Put on one zero, their energies agreed within 0.13 meV per atom in nine of ten, but about one magnetic run in fifty ended in another state."}, "notes": ["A learned potential took the relaxation's first steps, and DFT finished it. No distortion of lower symmetry was looked for, except any that an order of spins or orbitals brings, so the crystal may be unstable against one.", "The values with spin–orbit coupling rest on a further run, with no atom moved. All the others leave it out.", "The hull is built from a list of measured and predicted phases of these elements, in the same method. Most of those were relaxed by a learned potential and then loosely by DFT, which in a few left the potential's cell as it was.", "In our tests the cohesive energies of 22 transition metals missed by 0.4 eV per atom on average, and a compound carries its elements' errors in proportion.", "The states at the Fermi level are averaged over about 0.1 eV.", "A label such as In1 counts that element's sites, in the structure's order.", "The formation energy is relative to double hcp La, fcc Pt and tetragonal In.", "Our list of phases has no other structure of this formula, so none was compared."], "values": {"formation_energy_eV_per_atom": -0.617, "energy_above_hull_meV_per_atom": 0, "cohesive_energy_eV_per_atom": 3.83, "band_gap_eV": 0.0, "states_at_fermi_level_per_eV_per_atom": 0.31, "unenhanced_sommerfeld_coefficient_mJ_per_K2_per_mol_of_atoms": 0.73, "density_g_per_cm3": 9.32, "volume_Å3_per_atom": 23.74, "magnetic_order": "none", "formation_energy_with_spin_orbit_eV_per_atom": -0.609, "band_gap_with_spin_orbit_eV": 0.0, "states_at_fermi_level_with_spin_orbit_per_eV_per_atom": 0.32, "dimensions_of_bonding": 3, "is_polar": false, "nearest_neighbours_Å": {"Pt–In": 2.74, "La–In": 3.3}, "neighbours": {"La": "12 In (4 at 3.30 and 8 at 3.33 Å)", "Pt": "8 In (4 at 2.74 and 4 at 2.85 Å) [cube]", "In1": "4 La at 3.30 Å and 8 In at 3.33 Å [cuboctahedron]", "In2": "4 Pt at 2.85 Å and 6 In (2 at 3.08 and 4 at 3.30 Å)", "In3": "2 Pt at 2.74 Å (116° apart), 7 In (1 at 3.08, 4 at 3.30 and 2 at 3.33 Å) and 2 La at 3.33 Å"}, "shortest_distances_of_other_pairs_Å": {"La–Pt": 3.82}, "lowest_mixture_of_other_formulas": [{"formula": "LaPtIn5", "space_group": "P4/mmm", "share_of_atoms": 0.7, "formation_energy_eV_per_atom": -0.611, "structure_is_from": "Alexandria"}, {"formula": "PtIn2", "space_group": "Fm-3m", "share_of_atoms": 0.3, "formation_energy_eV_per_atom": -0.608, "structure_is_from": "the Materials Project"}], "energy_above_that_mixture_meV_per_atom": -7}, "structure": {"cell": {"a": 4.661, "c": 21.851}, "sites": [["La", "2a", 0, 0, 0], ["Pt", "4e", 0, 0, 0.175], ["In", "2b", 0, 0, 0.5], ["In", "4d", 0, 0.5, 0.25], ["In", "8g", 0, 0.5, 0.1089]], "relaxed_in": "r²SCAN", "before_relaxation": {"source": "a guess, made by putting other elements into another crystal's structure, and relaxing or resizing it with learned potentials", "space_group": "I4/mmm", "cell": {"a": 4.669, "c": 21.642}, "sites": [["La", "2a", 0, 0, 0], ["Pt", "4e", 0, 0, 0.1742], ["In", "2b", 0, 0, 0.5], ["In", "4d", 0, 0.5, 0.25], ["In", "8g", 0, 0.5, 0.108]]}}, "notes_on_the_results": {"notes": ["The relaxed crystal is itself among the listed phases, one built by analogy with a form of CePt₂In₇.", "No lower state came from starting with parallel spins."]}, "run_times": {"relaxation_and_ground_state": ["The learned potential PET-MAD, first guess at the structure, which DFT may not use (10 atoms): 13 s on 4 vCPUs (AMD EPYC).", "r²SCAN single point, 5 runs (10 atoms): from 10 s (128 k-points, light settings) to 30 s (512 k-points) on 4 vCPUs (AMD EPYC), summing to 85 s.", "r²SCAN relaxation (10 atoms, 243 k-points, 5 steps): 10 s on 16 vCPUs (AMD EPYC).", "r²SCAN single point with band energies (10 atoms, 243 k-points, bands at 127 k-points): 7 s on 16 vCPUs (AMD EPYC).", "r²SCAN single point with density of states (10 atoms, 147 k-points, 1,176-point k-mesh for the density of states): 18 s on 16 vCPUs (AMD EPYC).", "r²SCAN+SOC single point with density of states (10 atoms, 147 k-points, 1,176-point k-mesh for the density of states): 36 s on 16 vCPUs (AMD EPYC).", "Together these used 25 vCPU-minutes."]}}